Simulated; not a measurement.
{"formula": "RbAgMg2F6", "space_group": "P4/mmm", "property": "Bader charges", "method": {"name": "r²SCAN, with Bader's analysis of the density", "program": "our DFT code", "known_error": "In our tests on over 100 crystals, our DFT code's and VASP's mean charges of an element differed by 0.01 e in the median, and by about 0.3 e at most, in perchlorates, where our DFT code's match a calculation with all the electrons."}, "notes": ["A Bader charge is not an oxidation state: in a salt it's usually smaller, and in an alloy it also counts how the atoms share the space.", "Our own script averages the atoms' charges, and gives any maximum of the density on a bond between two like atoms of a non-metal or metalloid to those atoms.", "The remaining notes are on the crystal's structure and ground state.", "r²SCAN puts Cu's and Ag's filled d levels too high, so such a compound's gap is typically 1 to 2 eV too narrow, and can close."], "values": {"mean_charges_e": {"Rb": 0.89, "Ag": 0.81, "Mg": 1.79, "F": -0.88}, "mean_basin_volumes_Å3": {"Rb": 20.4, "Ag": 18.5, "Mg": 4.4, "F": 13.1}}, "structure": {"cell": {"a": 3.987, "c": 7.964}, "sites": [["Rb", "1a", 0, 0, 0], ["Ag", "1b", 0, 0, 0.5], ["Mg", "2h", 0.5, 0.5, 0.2565], ["F", "1c", 0.5, 0.5, 0], ["F", "1d", 0.5, 0.5, 0.5], ["F", "4i", 0, 0.5, 0.2597]], "relaxed_in": "r²SCAN", "starting_structure": "a calculated one, made by putting other elements into a structure from the Materials Project or the Crystallography Open Database and relaxing it with the learned potential PET-OMat"}, "ground_state": {"method": "r²SCAN", "program": "our DFT code", "energy_above_hull_meV_per_atom": 11, "magnetic_order": "none"}, "run_times": {"this_property": ["Our DFT code, r²SCAN single point with Bader charges (10 atoms, 294 k-points): 16 s on 4 vCPUs (Intel Xeon)."]}}